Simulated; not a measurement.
{"formula": "Ti3Pt4Sb4", "space_group": "I-42m", "property": "phonon spectrum", "method": {"name": "harmonic phonons by finite displacements in r²SCAN", "program": "The DFT code for the forces and phonopy 4.13 for the interpolation, with our own scripts for the force constants and sums", "known_error": "In our tests of r²SCAN on insulators without moments, the highest optical frequency at Γ, without any longitudinal shift, was typically 1.3% from the measured one (91 crystals) and the entropy at 298 K 1.2% (62), with nine in ten within about 6 and 4%, but one soft polar mode was 30% too low."}, "notes": ["The force constants are from frozen waves at 4 distinct wavevectors, on a superlattice that is at least 12 Å across.", "The LO–TO splitting is from Born charges and ε∞ found by perturbation theory with r²SCAN.", "The optical frequencies at Γ are without the shift of the longitudinal modes.", "The sums over the modes are given whether or not the crystal survives to each temperature, and leave out anharmonicity and thermal expansion.", "An instability between the calculated wavevectors could be missed, as could a weak one to a uniform strain.", "The Debye temperature is that of a Debye spectrum with the same mean frequency, and can lie far from the usual one, which rests on the sound waves.", "The dispersion's lines are in the reciprocal axes of the conventional cell, and run from Γ up to the wave that doubles the primitive cell. A point with * is interpolated, which is least sure for the lowest branches, and can make a real mode imaginary. At ζ = 0 the longitudinal modes have their shift for that direction.", "Wavevectors q are in the reciprocal axes of the conventional cell.", "The values leave out spin–orbit coupling."], "caution": "The crystal's structure or ground state is in some doubt; see the notes after the results.", "values": {"has_imaginary_modes": false, "highest_frequency_cm-1": 280, "optical_frequencies_at_gamma_cm-1": [91, 91, 93, 93, 102, 102, 114, 129, 129, 129, 140, 148, 156, 156, 171, 171, 177, 181, 183, 188, 188, 239, 239, 240, 254, 264, 264, 268, 274, 274], "highest_longitudinal_frequency_at_gamma_cm-1": 276, "frequencies_at_zone_boundary_cm-1": {"q = (1/2, 0, 1/2)": [54, 64, 68, 72, 79, 87, 97, 100, 102, 111, 123, 125, 135, 141, 148, 158, 164, 173, 176, 177, 180, 183, 192, 196, 237, 247, 250, 254, 257, 257, 268, 272, 276], "q = (0, 0, 1)": [56, 56, 66, 66, 90, 91, 92, 92, 92, 108, 131, 133, 133, 144, 158, 160, 160, 166, 167, 170, 170, 182, 188, 188, 246, 246, 248, 262, 262, 264, 265, 270, 270], "q = (1/2, 1/2, 0)": [57, 67, 69, 73, 77, 79, 83, 91, 113, 115, 121, 134, 140, 142, 155, 168, 172, 175, 176, 177, 184, 188, 196, 198, 230, 235, 239, 247, 259, 269, 270, 276, 280]}, "dispersion_cm-1": {"(ζ, 0, 0)": {"ζ = 0": [0, 0, 0, 91, 91, 93, 93, 102, 102, 114, 129, 129, 129, 140, 148, 156, 157, 171, 171, 177, 181, 183, 188, 195, 239, 240, 249, 254, 264, 264, 268, 274, 276], "ζ = 1/2*": [59, 61, 64, 71, 88, 88, 91, 95, 103, 112, 124, 125, 133, 141, 148, 160, 161, 173, 176, 179, 181, 182, 193, 196, 239, 241, 253, 253, 257, 259, 270, 273, 273], "ζ = 1": [56, 56, 66, 66, 90, 91, 92, 92, 92, 108, 131, 133, 133, 144, 158, 160, 160, 166, 167, 170, 170, 182, 188, 188, 246, 246, 248, 262, 262, 264, 265, 270, 270]}, "(ζ, ζ, 0)": {"ζ = 0": [0, 0, 0, 91, 91, 93, 93, 102, 102, 114, 129, 129, 129, 140, 148, 156, 157, 171, 171, 177, 181, 183, 188, 195, 239, 240, 249, 254, 264, 264, 268, 274, 276], "ζ = 1/4*": [36, 45, 77, 78, 80, 84, 91, 97, 102, 116, 126, 130, 136, 137, 147, 162, 164, 174, 176, 176, 182, 185, 191, 197, 233, 245, 246, 253, 258, 259, 272, 274, 277], "ζ = 1/2": [57, 67, 69, 73, 77, 79, 83, 91, 113, 115, 121, 134, 140, 142, 155, 168, 172, 175, 176, 177, 184, 188, 196, 198, 230, 235, 239, 247, 259, 269, 270, 276, 280]}, "(0, 0, ζ)": {"ζ = 0": [0, 0, 0, 91, 91, 93, 93, 102, 102, 114, 129, 129, 130, 140, 149, 156, 156, 171, 171, 181, 183, 183, 188, 188, 239, 239, 254, 254, 264, 264, 268, 274, 274], "ζ = 1/2*": [32, 32, 56, 83, 83, 92, 92, 95, 96, 123, 124, 131, 131, 141, 155, 159, 159, 170, 170, 170, 177, 183, 188, 188, 242, 242, 252, 260, 263, 263, 265, 272, 272], "ζ = 1": [56, 56, 66, 66, 90, 91, 92, 92, 92, 108, 131, 133, 133, 144, 158, 160, 160, 166, 167, 170, 170, 182, 188, 188, 246, 246, 248, 262, 262, 264, 265, 270, 270]}}, "density_of_states": {"bin_width_cm-1": 20, "percent_of_modes": [0, 1, 4, 8, 12, 6, 10, 6, 14, 11, 0, 3, 12, 12, 0]}, "mean_frequency_cm-1": 164, "mean_frequency_by_element_cm-1": {"Ti": 242, "Pt": 120, "Sb": 150}, "debye_temperature_of_the_mean_frequency_K": 315, "widest_gap_cm-1": 32, "branch_groups": [{"branches": 24, "range_cm-1": [0, 198], "kinetic_energy_percent": {"Pt": 48, "Sb": 47}}, {"branches": 9, "range_cm-1": [230, 280], "kinetic_energy_percent": {"Ti": 87}}], "zero_point_energy_meV_per_atom": 30.5, "vibrational_free_energy_meV_per_atom": {"50 K": 30, "100 K": 26, "200 K": 6, "298 K": -24, "600 K": -160, "1000 K": -400}, "vibrational_entropy_J_per_K_mol_atoms": {"50 K": 3.7, "100 K": 11.7, "200 K": 25.1, "298 K": 34.2, "600 K": 51.1, "1000 K": 63.7}, "isochoric_heat_capacity_J_per_K_mol_atoms": {"50 K": 7.4, "100 K": 16.0, "200 K": 21.9, "298 K": 23.5, "600 K": 24.6, "1000 K": 24.8}, "isochoric_specific_heat_at_298_K_J_per_g_K": 0.183, "mean_on_site_force_constant_N_per_m": {"Ti": 171, "Pt": 194, "Sb": 180}, "rms_displacement_along_one_axis_at_298_K_Å": {"Ti": 0.069, "Pt": 0.07, "Sb": 0.072}, "rms_displacement_along_one_axis_at_0_K_Å": {"Ti": 0.04, "Pt": 0.03, "Sb": 0.033}, "rms_displacement_by_axis_at_298_K_Å": {"Ti": {"c": 0.069, "perpendicular to c": 0.069}, "Pt": {"c": 0.07, "perpendicular to c": 0.07}, "Sb": {"c": 0.071, "perpendicular to c": 0.072}}}, "structure": {"cell": {"a": 6.207, "c": 12.18}, "sites": [["Ti", "2a", 0, 0, 0], ["Ti", "4d", 0, 0.5, 0.25], ["Pt", "8i", 0.2319, 0.2319, 0.1309], ["Sb", "4c", 0, 0.5, 0], ["Sb", "4e", 0, 0, 0.2684]], "relaxed_in": "r²SCAN", "starting_structure": "a calculated one from the Open Quantum Materials Database"}, "ground_state": {"method": "r²SCAN", "program": "dft", "energy_above_hull_meV_per_atom": 0, "magnetic_order": "none"}, "notes_on_the_results": {"notes": ["The zone's boundary is listed only where a wave doubles the cell. The softest mode there has 58% of its kinetic energy on Pt and 35% on Sb.", "The remaining notes are on the crystal's structure and ground state.", "Without spin–orbit coupling, a narrow gap in r²SCAN of a compound of Sb, Te, Hg or Tl can be too wide as well as too narrow."]}, "run_times": {"this_property": ["r²SCAN single point (11 atoms, 256 k-points): 26 s on 4 vCPUs (AMD EPYC).", "r²SCAN single point, 45 runs: from 15 s (11 atoms, 256 k-points) to 68 s (22 atoms, 128 k-points) on 16 vCPUs (AMD EPYC), summing to 36 min.", "r²SCAN DFPT permittivity and Born charges with their ground state (11 atoms, 5×5×5 k-mesh, further k-points of its own for the field's response): 19 s on 16 vCPUs (AMD EPYC).", "phonopy, phonon spectrum and thermal properties from given force constants (11 atoms): 3 s on 4 vCPUs (AMD EPYC).", "phonopy, phonon density of states from given force constants (11 atoms): 2 s on 4 vCPUs (AMD EPYC).", "phonopy, phonon dispersion from given force constants (11 atoms): 1 s on 4 vCPUs (AMD EPYC).", "Together these used 9.8 vCPU-hours."]}}